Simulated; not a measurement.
{"formula": "K3NaZn2Ge2", "space_group": "Pm", "property": "band gap", "method": {"name": "HSE06, without phonons or spin–orbit coupling, but for the values that name the coupling", "program": "dft", "known_error": "In our tests on 27 semiconductors to which it gave under 1 eV, HSE06 missed the measured gap by 0.2 eV on average."}, "notes": ["HSE06's band edges were sought on its k-mesh, at points where the ground state's bands lie at or near their edges, and where its own levels pointed to a narrower gap. So a place that symmetry doesn't fix is usually taken from those bands, and is only rough.", "Coordinates of k are in the reciprocal axes of the conventional cell."], "structure": {"cell": {"a": 6.306, "b": 5.859, "c": 6.537, "beta": 105.01}, "sites": [["K", "1a", 0, 0, 0], ["K", "1a", 0.3571, 0, 0.678], ["K", "1b", 0.0809, 0.5, 0.3782], ["Na", "1b", 0.7177, 0.5, 0.6977], ["Zn", "2c", 0.5474, 0.247, 0.2037], ["Ge", "1a", 0.7889, 0, 0.4517], ["Ge", "1b", 0.332, 0.5, 0.9422]], "relaxed_in": "r²SCAN", "starting_structure": "a calculated one from the Open Quantum Materials Database"}, "values": {"band_gap_eV": 0.57, "gap_type": "indirect", "valence_top_at": "zone-boundary point k = (0.5, 0, −0.5)", "conduction_bottom_at": "near k = (0.09, 0, 0.07)", "least_direct_gap_eV": 0.99, "least_direct_gap_at": "near k = (0.34, 0, −0.56)", "band_gap_with_spin_orbit_eV": 0.56}, "ground_state": {"method": "r²SCAN", "program": "dft", "energy_above_hull_meV_per_atom": 15, "band_gap_eV": 0.4, "magnetic_order": "none"}, "notes_on_the_results": {"notes": ["The gap with spin–orbit coupling is HSE06's, less the 0.01 eV that the coupling takes from the gap in r²SCAN on this structure."]}, "run_times": {"this_property": ["HSE06 single point with band energies (8 atoms, 80 k-points, bands at 5 k-points): 37 s on 16 vCPUs (Intel Xeon).", "r²SCAN+SOC single point with band energies (8 atoms, 72 k-points, with a search for the band edges over many further k-points): 47 s on 16 vCPUs (Intel Xeon).", "Together these used 22 vCPU-minutes.", "Of these, the runs added for a study of the band edges with spin–orbit coupling (methods run: r²SCAN+SOC) used 13 vCPU-minutes.", "A calculation may also rest on runs that weren't added for it."]}}